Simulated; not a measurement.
{"formula": "Fr3Hg2F7", "space_group": "I4/mmm", "property": "electric field gradients and quadrupole couplings", "method": {"name": "r²SCAN", "program": "dft", "known_error": "These runs use's own PAW data, which differ from the ground state's."}, "notes": ["The gradients are for atoms at rest. Vzz is the tensor's principal value of largest size. A coupling is the size of eQVzz/h, for the isotope's tabulated quadrupole moment Q (Stone, IAEA, INDC(NDS)-0833, 2021). A site's number counts its element's sites in the structure's order.", "Spin–orbit coupling is left out, which can move the gradients at and beside Hg. In our tests it moved some heavy elements' by next to nothing, and Bi's in Bi₂Se₃ by over half.", "We haven't compared a gradient at Fr1, Fr2 and Hg with measurement, so the known error doesn't cover it.", "The remaining notes are on the crystal's structure and ground state.", "Nearly all the compounds of Fr from which the hull is built are copies of like elements' compounds, so a missing competing phase is likelier than usual.", "The gap of a halide in r²SCAN is typically 25 to 35% too narrow, by our tests.", "With spin–orbit coupling a gap in r²SCAN is usually too narrow, so it needn't be nearer the real one than the gap without."], "values": {"sites": {"Fr1": {"Vzz_1e21_V_per_m2": 1.46, "asymmetry": 0.0}, "Fr2": {"Vzz_1e21_V_per_m2": -5.22, "asymmetry": 0.0}, "Hg": {"Vzz_1e21_V_per_m2": -6.85, "asymmetry": 0.0, "Vzz_axis": "along c (towards a neighbouring F)", "isotope": "201Hg", "quadrupole_coupling_size_MHz": 64.1, "highest_NQR_line_MHz": 32.1}, "F1": {"Vzz_1e21_V_per_m2": 12.9, "asymmetry": 0.0}, "F2": {"Vzz_1e21_V_per_m2": 8.1, "asymmetry": 0.0}, "F3": {"Vzz_1e21_V_per_m2": 11.1, "asymmetry": 0.02}}}, "structure": {"cell": {"a": 4.649, "c": 24.07}, "sites": [["Fr", "2a", 0, 0, 0], ["Fr", "4e", 0, 0, 0.1842], ["Hg", "4e", 0, 0, 0.4047], ["F", "2b", 0, 0, 0.5], ["F", "4e", 0, 0, 0.3112], ["F", "8g", 0, 0.5, 0.0946]], "relaxed_in": "r²SCAN", "starting_structure": "a guess, made by putting other elements into another crystal's structure, with its cell estimated from like compounds, by learned potentials and a fit to DFT's volumes"}, "ground_state": {"method": "r²SCAN", "program": "dft", "energy_above_hull_meV_per_atom": 0, "magnetic_order": "none"}, "run_times": {"this_property": ["r²SCAN single point with electric field gradients (12 atoms, 144 k-points): 15 s on 4 vCPUs (Intel Xeon)."]}}